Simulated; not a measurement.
{"formula": "MnGe(SO4)3", "space_group": "R3c", "property": "electronic permittivity and Born charges", "method": {"name": "HSE06 perturbation theory, with the ions held, on the structure from r²SCAN+U (U = 1.7 eV on Mn), in its magnetic order", "program": "dft", "known_error": "In our tests of HSE06 on 15 magnetic insulators, beside four in which it gave no value or didn't finish, the electronic permittivity was typically 6% from the measured one, and no crystal's mean error was much over 10%, except in two compounds of Eu, whose values were 20 and 51% too high."}, "notes": ["The indices and the reflectance, at normal incidence, hold well below the gap and above the vibrations, and the polarisability is by Clausius and Mossotti's relation. A single permittivity is a mean over directions, and the single index and the reflectance follow from the mean electronic permittivity. The principal indices are listed lowest first, and the birefringence is their spread.", "Tensors have x along a and y in the plane of a and b, and a Born tensor is that of the atom at its site's listed position, with a row for each direction of the field. An element's sites are numbered in the structure's order.", "The structure's stability wasn't tested in HSE06.", "The remaining notes are on the crystal's structure and ground state.", "In our tests on oxides of divalent Mn or Ni, the gap in r²SCAN with a U was mostly too narrow, by up to 1.8 eV.", "r²SCAN+U can choose the wrong magnetic order, or give one to a crystal that really has none."], "structure": {"cell": {"a": 8.067, "c": 23.255}, "sites": [["Mn", "6a", 0, 0, 0.0098], ["Ge", "6a", 0, 0, 0.2081], ["S", "18b", 0.0663, 0.3634, 0.2811], ["O", "18b", 0.0547, 0.2596, 0.9682], ["O", "18b", 0.0674, 0.2236, 0.5722], ["O", "18b", 0.1068, 0.2137, 0.2575], ["O", "18b", 0.2281, 0.1023, 0.6646]], "relaxed_in": "r²SCAN+U (U = 1.7 eV on Mn)", "starting_structure": "a guess, made by putting other elements into another crystal's structure, and relaxing or resizing it with learned potentials"}, "values": {"electronic_permittivity": 2.58, "refractive_index": 1.61, "principal_refractive_indices": [1.604, 1.604, 1.614], "birefringence": 0.009, "reflectance_below_the_gap": 0.054, "electronic_polarisability_Å3_per_formula_unit": 18.0, "electronic_permittivity_tensor": [[2.57, 0, 0], [0, 2.57, 0], [0, 0, 2.6]], "born_charges_e": [{"site": "Mn", "mean": 2.61, "tensor": [[2.57, -0.06, 0], [0.06, 2.57, 0], [0, 0, 2.67]]}, {"site": "Ge", "mean": 4.66, "tensor": [[4.52, -0.65, 0], [0.65, 4.52, 0], [0, 0, 4.95]]}, {"site": "S", "mean": 3.94, "tensor": [[3.66, 0.4, -0.2], [-0.12, 4.27, 0.68], [-0.34, 0.31, 3.89]]}, {"site": "O1", "mean": -1.46, "tensor": [[-1.68, 0.65, -0.38], [0.66, -1.55, 0.48], [-0.48, 0.59, -1.14]]}, {"site": "O2", "mean": -1.39, "tensor": [[-1.43, 0.32, 0.52], [0.37, -1.14, -0.39], [0.49, -0.36, -1.59]]}, {"site": "O3", "mean": -1.79, "tensor": [[-1.34, 0.63, 0.44], [0.85, -2.49, -0.98], [0.64, -1.04, -1.54]]}, {"site": "O4", "mean": -1.73, "tensor": [[-2.05, 0.11, 1.14], [0.03, -0.98, 0], [1.04, -0.19, -2.15]]}]}, "ground_state": {"method": "r²SCAN+U", "program": "dft", "energy_above_hull_meV_per_atom": 0, "magnetic_order": "antiferromagnetic"}, "run_times": {"this_property": ["HSE06 single point (34 atoms, 16 k-points, spin-polarised): 62 s on 16 vCPUs (Intel Xeon).", "HSE06 DFPT permittivity and Born charges with their ground state (34 atoms, 16 k-points, further k-points of its own for the field's response, spin-polarised): 6.6 min on 32 vCPUs (AMD EPYC).", "Together these used 3.8 vCPU-hours."]}}